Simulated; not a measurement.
{"property": "XPS core-level shifts at a defect", "host": "β-Ga₂O₃", "formula": "Ga2O3", "space_group": "C2/m", "defect": "Ti on a site of Ga next to Zn on a site of Ga", "symbol": "Ti_Ga–Zn_Ga(0)", "charge": 0, "series": ["Core-level shifts of Ti in β-Ga₂O₃", "Core-level shifts of Zn in β-Ga₂O₃", "Core-level shifts of the host's atoms around a guest on a site of Ga next to Zn on a site of Ga in β-Ga₂O₃"], "method": "Every value is calculated by DFT, and not measured, in the plane-wave PAW program VASP 6.6.1. The cell has 170 sites, on a lattice from r²SCAN in our DFT code, with one mean-value k-point, a cutoff of 410 eV, a finer grid for the density than usual and the PAW files Ga_d_GW, O, Ti_sv and Zn. The start is the lowest state of this charge in an earlier search of many sites, shapes and spins, in r²SCAN and HSE06. Its relaxation is in the meta-GGA r²SCAN, as a closed shell. That state's bonds, charges and core levels are used to choose at most three atoms, within 5.5 Å of the defect. On that structure, r²SCAN, the screened hybrid HSE06 and the GGA PBEsol give each one's binding energy as the difference of two total energies (ΔSCF), without and with a whole core hole. Its electron leaves the cell, the valence electrons relax, and the atoms and the other core electrons are held. The hole has no spin, and there is no spin–orbit coupling. Such an energy holds a constant of the PAW file, so only its shift is given, from a reference in the same supercell. Our own code aligns each cell with the perfect one by its far atoms' core levels, and takes out the potential of a charged defect's images, as Kumagai and Oba's point charges (Phys. Rev. B 89, 195205) in the crystal's calculated static permittivity. Bader charges are from critic2, with the smooth valence density summed in the whole density's basins, so they can differ from all-electron ones. The warm-ups start from neutral atoms' density, which in a charged cell draws a harmless warning from VASP's mixer (BRMIX).", "definitions": "A positive shift is to a higher binding energy. It's that between two peaks of one sample, with one Fermi level, in the limit of few defects. A defect that moves the Fermi level also moves all the peaks together, which isn't counted. A charged defect's own potential is counted, with no screening by free carriers or by a nearby defect of the other sign. The initial-state part is from the Kohn–Sham core level in the ground state, and the screening part is the rest, which is negative where the electrons screen the hole better than at the reference. The final state is the one that an SCF with a closed shell reached, and there are no satellites, widths or intensities. Few atoms lie beside a dilute defect, so a shift doesn't show that its peak could be seen. A small v is a vacancy.", "lab_check": "This method missed its lab check, whose mark was a mean miss of 25%. On 36 shifts of a host's atom with one or two known bonds changed, r²SCAN's mean miss was 0.63 eV, or 56% of the measured shifts' mean size (59% in HSE06 and 52% in PBEsol). Of the 34 that were measured at 0.3 eV or more, it gave 33 the right sign and 1 almost no shift, but it gave the smaller shift of Si–H in silicon the wrong sign. All are lines of O, C, Si, Ge or As, so no metal's line was checked, and none was measured at a lone defect in a bulk crystal. They are of the same bond at a surface, at an interface or in a film, where its strain, screening and charge differ. Our shift was too large in 13 of the 14 where our defect was charged (mostly O–H), and too small in 15 of the 22 where it was neutral. On 6 shifts between two forms of a guest, mostly in heavily doped or implanted samples, r²SCAN's mean miss was 2.55 eV (89%), with every sign right. Most of that miss is from two shifts in SiO₂ between forms of opposite charge, which it made about 2.5 times too large.", "known_error": "In our tests in r²SCAN, a cell about twice as large moved 35 shifts at 16 charged defects by a mean 0.02 eV (1.5% of their mean size) and at most 0.08, and 12 shifts at 6 neutral ones by a mean 0.04 eV (6%) and at most 0.15, at a deep defect in silicon. A cutoff of 600 eV with harder PAW files for the light elements moved 20 shifts by a mean 0.01 eV (0.7%). Like atoms' core levels in the perfect cells differ by up to 0.04 eV, and mostly by under 0.01, so a shift of under 0.1 eV means little. Searching 61 defects again, with three times the random moves, found a lower state at 7 of their 183 stable charges (4%).", "lines": [{"line": "Ti 2p", "atom": "Ti1", "which": "the defect's own Ti", "neighbours_in_r²SCAN": "6 O at 1.82 to 2.15 Å", "Bader_charge_in_r²SCAN_e": 2.34, "against": "the line of Ti_Ga(+1) in the same crystal", "note": "With the hole in the reference the lowest empty level lies only 0.13 eV in PBEsol above the highest filled one, at this k-point. So some charge may have fallen towards that hole, or another final state may lie close by, and this shift is less sure.", "shift_eV": {"r²SCAN": -0.59, "PBEsol": -0.57}, "no_value": {"HSE06": "A run crashed, or passed its limit of time or memory."}, "agreement_between_methods": "The two methods agree on the sign. They span 0.02 eV, or 3% of their mean size.", "parts_in_r²SCAN_eV": {"initial_state": -0.61, "screening": 0.02}, "alignment_and_images_included_in_r²SCAN_eV": -0.33, "reference_sites_in_r²SCAN": [{"neighbours": "6 O at 1.88 to 2.10 Å", "Bader_charge_e": 2.35}]}, {"line": "Zn 2p", "atom": "Zn2", "which": "the defect's own Zn", "neighbours_in_r²SCAN": "6 O at 1.98 to 2.26 Å", "Bader_charge_in_r²SCAN_e": 1.39, "against": "the line of Zn_Ga(-1) in the same crystal", "shift_eV": {"r²SCAN": 0.63, "HSE06": 0.64, "PBEsol": 0.61}, "agreement_between_methods": "The three methods agree on the sign. They span 0.03 eV, or 5% of their mean size.", "parts_in_r²SCAN_eV": {"initial_state": 0.68, "screening": -0.05}, "alignment_and_images_included_in_r²SCAN_eV": 0.33, "reference_sites_in_r²SCAN": [{"neighbours": "6 O at 2.00 to 2.21 Å", "Bader_charge_e": 1.38}]}, {"line": "O 1s", "atom": "O3", "which": "the O whose bonds the defect changes most, or one of several such, which is on or near a site of its own, 1.8 Å from the nearest part of the defect", "neighbours_in_r²SCAN": "1 Ti at 1.82 Å, 1 Ga at 1.85 Å and 1 Zn at 2.14 Å", "Bader_charge_in_r²SCAN_e": -1.2, "against": "the line of O on the same kind of site in the perfect crystal", "shift_eV": {"r²SCAN": 0.12, "HSE06": 0.15, "PBEsol": 0.1}, "shift_from_the_mean_line_of_all_its_sites_eV": {"r²SCAN": -0.1, "HSE06": -0.08, "PBEsol": -0.12}, "agreement_between_methods": "The three methods don't settle the sign, as at least one is within 0.1 eV of zero. They span 0.05 eV, or 41% of their mean size.", "parts_in_r²SCAN_eV": {"initial_state": 0.46, "screening": -0.34}, "alignment_and_images_included_in_r²SCAN_eV": -0.01, "reference_sites_in_r²SCAN": [{"share": 0.33, "neighbours": "4 Ga at 1.87 to 2.08 Å", "Bader_charge_e": -1.31, "shift_from_the_mean_eV": 0.1}, {"share": 0.33, "neighbours": "3 Ga at 1.84 to 1.94 Å", "Bader_charge_e": -1.3, "shift_from_the_mean_eV": 0.12}, {"is_this_atom's": true, "share": 0.33, "neighbours": "3 Ga at 1.84 to 1.94 Å", "Bader_charge_e": -1.3, "shift_from_the_mean_eV": -0.22}]}], "structure_in_r²SCAN": {"shape": "One Ti lies on a 6-fold site of Ga, with 6 O at 1.82 to 2.15 Å. One Zn lies on a 6-fold site of Ga, with 6 O at 1.98 to 2.26 Å. Those two atoms are 3.05 Å apart. The site of Ga that holds Ti is of kind 2 of 2, which has 6 O at 1.94 to 2.07 Å in the perfect crystal. The site of Ga that holds Zn is of kind 2 of 2, which has 6 O at 1.94 to 2.07 Å in the perfect crystal.", "largest_force_eV_per_Å": 0.03, "nearest_and_most_shifted_atoms": {"columns": "atom, x, y and z (Å from the defect's middle), Bader charge (e), and initial-state shift (eV; Ga 2p, O 1s, Ti 2p and Zn 2p) from its own site in the perfect crystal, or for one of the defect's own atoms from its reference", "rows": ["Ti1 0.002 1.526 -0.012 +2.34 -0.61", "Zn2 -0.001 -1.526 0.013 +1.39 +0.68", "O3 0.374 0.197 -1.203 -1.20 +0.46", "O4 0.311 3.079 -1.119 -1.26 +0.44", "O5 -1.915 1.568 -0.297 -1.27 +0.43", "O6 -1.946 -1.454 -0.324 -1.29 -0.35", "O7 -0.155 0.195 1.475 -1.28 -0.10", "O8 0.435 -3.087 -1.165 -1.29 -0.48", "O9 1.904 1.602 0.692 -1.30 +0.07", "O10 1.923 -1.438 0.770 -1.30 -0.24", "O11 -0.148 -3.085 1.477 -1.30 -0.37", "O12 -0.164 3.113 1.435 -1.31 +0.01", "Ga13 0.009 -4.510 0.038 +2.00 -0.24", "Ga14 1.709 -2.989 2.121 +2.00 -0.13", "Ga15 -0.010 4.640 0.064 +2.00 +0.13", "Ga16 1.729 0.033 2.136 +2.00 -0.03"]}, "references": {"Ti_Ga(+1)": "One Ti lies on a 6-fold site of Ga, with 6 O at 1.88 to 2.10 Å. The site of Ga that holds Ti is of kind 2 of 2, which has 6 O at 1.94 to 2.08 Å in the perfect crystal.", "Zn_Ga(-1)": "One Zn lies on a 6-fold site of Ga, with 6 O at 2.00 to 2.21 Å. The site of Ga that holds Zn is of kind 2 of 2, which has 6 O at 1.94 to 2.07 Å in the perfect crystal."}, "primitive_cell_Å": ["0.0000 3.0398 0.0000", "-1.3888 0.0000 5.6410", "6.1283 -1.5199 0.0022"], "supercell_matrix": [[-2, -2, -1], [-4, 1, 0], [1, -1, -2]], "nearest_image_Å": 12.6}, "run_times": ["r²SCAN relaxation in VASP, with core levels and a triplet's single point, 3 runs (170 atoms): 1,948 to 2,168 s each on 16 vCPUs (AMD EPYC).", "r²SCAN relaxation of the perfect cell in VASP, with core levels (170 atoms): 1,010 s on 16 vCPUs (AMD EPYC).", "r²SCAN single point in VASP, and its Bader charges in critic2, 4 runs (170 atoms): 587 to 824 s each on 16 vCPUs (AMD EPYC, Intel Xeon).", "r²SCAN single points without a core hole and with each, in VASP, from a semilocal warm-up, 4 runs (170 atoms): 1,488 to 3,373 s each on 16 vCPUs (AMD EPYC, Intel Xeon).", "HSE06 single point without a core hole, in VASP, from a semilocal warm-up, 4 runs (170 atoms): 2,408 to 2,932 s each on 16 vCPUs (AMD EPYC, Intel Xeon).", "HSE06 single point in VASP, with no result as it passed its time limit: 25,204 s on 16 vCPUs (AMD EPYC).", "HSE06 single point with a core hole, in VASP, from a semilocal warm-up, 6 runs (170 atoms): 1,995 to 3,266 s each on 16 vCPUs (AMD EPYC, Intel Xeon).", "PBEsol single points without a core hole and with each, in VASP, from a semilocal warm-up, 4 runs (170 atoms): 742 to 1,386 s each on 16 vCPUs (AMD EPYC).", "PBEsol single point without a core hole, in VASP, from a semilocal warm-up (170 atoms): 371 s on 16 vCPUs (AMD EPYC)."]}